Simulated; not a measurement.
{"step": "AlH(N(CH3)2)2* → Al(N(CH3)2)2* + H*", "face": "D0₂₃-ZrAl₃(110)", "about": "Part of a network of reactions for the thermal atomic layer deposition of ZrAl3 on itself. The slab was cut from the crystal at rev-vdW-DF2's lattice (a = 4.007, c = 17.296 Å), and is 8.6 Å thick, with its lowest 57% of atoms held and Al outermost. In rev-vdW-DF2 it had the lowest surface energy of 26 endings of 5 low-index faces that aren't polar, each in its smallest cell, at chemical potentials midway between those of the film's equilibria with its two neighbouring solids. In rev-vdW-DF2's tests of this slab with Cl, CO and an adatom, a finer k-mesh than the energies' moved an energy of adsorption by up to 0.03 eV (1.9%), a wider cell (where the site was the same) by 0.01 eV (0.7%), and more held layers by 0.05 eV (3.6%), where the percentages are of those energies' mean size. The film is taken to be this form of the crystal, though it may grow in another, or be amorphous.", "method": "Plane-wave PAW DFT in our DFT code. rev-vdW-DF2 made the structures and vibrations, from starts that learned potentials proposed, and r²SCAN+rVV10, optB88-vdW and RPBE are single points on those structures. optB88-vdW is close kin to rev-vdW-DF2, so their agreement shows little, and RPBE has no dispersion, so it binds large fragments too weakly. A star marks what is adsorbed. Each fragment is alone in its cell on a clean face, where a film that grows is crowded and rough. Energies are electronic, with no zero-point energy unless they say so. The slab is Al66Zr18, with its lowest 48 atoms held, in a cell of 1.47 nm² by 25 Å, with a dipole correction. Its k-mesh is 2×2 shifted for structures and 3×3 shifted for energies, which are extrapolated from a Gaussian smearing of 0.2 eV. Each energy had a search for lower electronic states. rev-vdW-DF2's also tested for a magnet, and the other methods have spin only where it found one. Wavenumbers are with the slab held still, so by the reduced mass the stretch of a bond to one of its atoms is too low, by up to about half where that atom is much the lighter. Reactants and products are each at their lowest found, and apart, from runs that aren't among those timed here. Free molecules and solids were relaxed in rev-vdW-DF2 too, in cells and meshes of their own, and each method has one cutoff for them and the slab. Atoms count as bonded within 1.22 times the sum of their covalent radii plus 0.1 Å, and hollows of different stacking aren't told apart.", "search": "The learned potential PET-MAD began 18 scans and 40 guesses with the bonds half made, and refined the lowest, which it also tried at 24 other places. Another learned potential climbed from 32 copies of the lowest tops. DFT tried 1 of the lowest paths, and a lower one may exist. Moves between sites and conformers are taken to be faster than the step. One calculator jumped between all these structures, which is the likely cause of any warning on its trajectory's energy.", "known_errors": ["Against 15 barriers of small molecules on Ru, Rh, Ir and NiAl, derived from measurements (three are those of functionals that match molecular beams, one of them RPBE), the mean absolute error was 0.41 eV (46% of the mean size) in rev-vdW-DF2, 0.50 (55%) in r²SCAN+rVV10, 0.35 (39%) in optB88-vdW and 0.16 (18%) in RPBE. On average rev-vdW-DF2 put the 7 from the gas 0.56 eV (77%) too low, the 5 splittings on the surface 0.29 eV (31%) too low and the 3 recombinations 0.28 eV (22%) too high. In rev-vdW-DF2, 29 differences between them of over 0.2 eV (0.87 on average) were 58% off, and 86% had the right sign. So rev-vdW-DF2 missed our pass mark (0.2 eV and 25%, with differences under 50% off and 85% right in sign). RPBE met it. Trends between faces are barely tested. No measured case had a halogen, a precursor or a large ligand, or was on Mo or a silicide.", "In all 26 whole reactions that were checked against tabulated enthalpies (of metal halides, carbonyls and RuO₄), all four methods put the way from the gaseous precursor to the film too far uphill, by a mean 1.6 to 1.9 eV a molecule (47% to 57% of the mean size). Their spread doesn't show this error, and how it's shared among the steps is unknown.", "A random 162 steps were searched again on PET-MAD alone, about three times as hard and from another seed. In rev-vdW-DF2 its top was over 0.1 eV lower (about 14% of a typical barrier) in 24, and that much higher in 11. Only 10 of the lower ones were converged saddles that lead to the products, and those were at most 0.5 eV lower.", "As a test of the program alone, VASP made r²SCAN+rVV10 single points on the same structures for 1099 steps of smaller fragments without spin. Its barriers differed from our DFT code's by a mean 0.004 eV (0.6% of their mean size), and by at most 0.03."], "outcome": "The top is a saddle that was converged on DFT's forces, with a negative curvature along its mode. DFT relaxations from its two sides gave the structures before and after it. Those could stop at 0.05 eV/Å, so either may be a shelf and no true minimum.", "top_above_the_reactants_eV": {"rev-vdW-DF2": 0.38, "r²SCAN+rVV10": 0.44, "optB88-vdW": 0.4, "RPBE": 0.35, "range": "0.09 eV, 23% of their mean size (0.06 eV without RPBE)"}, "top_above_the_free_molecule_eV": {"rev-vdW-DF2": -2.66, "r²SCAN+rVV10": -2.86, "optB88-vdW": -2.62, "RPBE": -1.42, "range": "1.44 eV, 60% of their mean size (0.24 eV without RPBE)", "signs": "agree"}, "reaction_energy_eV": {"rev-vdW-DF2": 0.21, "r²SCAN+rVV10": 0.25, "optB88-vdW": 0.24, "RPBE": 0.14, "range": "0.11 eV, 52% of their mean size (0.04 eV without RPBE)", "signs": "agree"}, "rates": {"about": "By transition-state theory, at kT/h over the highest in free energy of the top and the two sides, with no tunnelling, diffusion or count of equivalent paths. Where two fragments meet, a constant is per site, and is to be multiplied by both coverages. The adsorbate's atoms vibrate harmonically on a rigid slab, with imaginary modes and those under 50 cm⁻¹ raised to that, which understates the entropy of what is loosely bound.", "°C": [200, 300, 400], "forward": {"rev-vdW-DF2_zero_point_change_to_the_top_eV": -0.07, "rev-vdW-DF2_prefactor_over_the_top_at_300_°C_per_s": "2.2e+13", "log10_rate_constant_per_s": {"rev-vdW-DF2": [10.0, 10.6, 11.1], "r²SCAN+rVV10": [9.3, 10.1, 10.7], "optB88-vdW": [9.8, 10.5, 11.0], "RPBE": [10.4, 11.0, 11.4], "range": [1.1, 0.9, 0.7], "range_without_RPBE": [0.7, 0.5, 0.4]}}, "backward": {"rev-vdW-DF2_zero_point_change_to_the_top_eV": -0.02, "rev-vdW-DF2_prefactor_over_the_top_at_300_°C_per_s": "7.3e+12", "log10_rate_constant_per_s": {"rev-vdW-DF2": [11.2, 11.5, 11.8], "r²SCAN+rVV10": [11.0, 11.4, 11.7], "optB88-vdW": [11.4, 11.7, 11.9], "RPBE": [10.9, 11.3, 11.5], "range": [0.5, 0.4, 0.4], "range_without_RPBE": [0.4, 0.3, 0.2]}}, "from_the_gas": {"about": "Of an ideal gas that is trapped at every collision, and then either leaves or takes this step, on 15 sites a nm².", "collisions_per_site_and_s_at_10_Pa": [7500.0, 6800.0, 6300.0], "log10_chance_per_collision": {"rev-vdW-DF2": [0.0, 0.0, 0.0], "r²SCAN+rVV10": [0.0, 0.0, 0.0], "optB88-vdW": [0.0, 0.0, 0.0], "RPBE": [0.0, 0.0, 0.0], "range": [0.0, 0.0, 0.0], "range_without_RPBE": [0.0, 0.0, 0.0]}}}, "in_rev-vdW-DF2": {"apart": {"AlH(N(CH3)2)2*": "Al to 3 Al and 1 Zr; N to 1 Al (×2); H to 1 Al", "Al(N(CH3)2)2*": "Al to 4 Al and 1 Zr; N to 1 Al (×2)", "H*": "H to 2 Al"}, "along_the_path": {"before": {"eV_against_the_top_on_the_structures_mesh": -0.37, "parting_Al1–H20_Å": 1.78, "bonded": "Al to 3 Al and 1 Zr; N to 1 Al (×2); H to 1 Al"}, "top": {"eV_against_the_top_on_the_structures_mesh": 0.0, "parting_Al1–H20_Å": 3.02, "bonded": "Al to 4 Al and 1 Zr; N to 1 Al (×2); H to 1 Al"}, "after": {"eV_against_the_top_on_the_structures_mesh": -0.16, "parting_Al1–H20_Å": 3.66, "bonded": "Al to 4 Al and 1 Zr; N to 1 Al (×2); H to 2 Al"}}, "at_the_top": {"bonds_to_the_slab_Å": {"Al1–Zr(s)": [2.68], "Al1–Al(s)": [2.78, 2.8, 2.85, 2.95], "N6–Al(s)": [2.12], "N15–Al(s)": [2.15], "H20–Al(s)": [1.66]}, "own_bonds_Å": {"Al1–N6": 1.95, "C2–N6": 1.48, "N6–C7": 1.48, "Al1–N15": 1.95, "C11–N15": 1.48, "N15–C16": 1.48}, "bader_charge_e": -1.44, "bader_charges_e": {"Al1": 1.06, "C2": 0.29, "N6": -1.5, "C7": 0.29, "C11": 0.29, "N15": -1.48, "C16": 0.29}, "work_function_eV": {"clean": 4.21, "with_it": 3.45}, "d_band_centre_of_the_bonded_atoms_when_clean_eV": 1.24, "largest_move_of_a_slab_atom_Å": 0.23, "wavenumbers_cm-1": "316i 81 85 103 114 125 152 179 193 193 230 240 243 251 264 281 330 364 397 417 474 497 540 882 885 1017 1018 1074 1075 1091 1093 1134 1134 1205 1206 1383 1384 1409 1412 1415 1416 1432 1435 1437 1438 1451 1455 1533 2884 2890 2893 2895 2937 2942 2947 2953 2965 2977 3007 3017", "structure_Å": "Al1 0.00 0.00 1.13; C2 1.41 -2.03 2.71; H3 1.58 -3.12 2.83; H4 1.31 -1.59 3.72; H5 2.31 -1.60 2.23; N6 0.21 -1.78 1.89; C7 -0.97 -2.36 2.57; H8 -0.84 -3.45 2.69; H9 -1.88 -2.18 1.98; H10 -1.10 -1.92 3.57; C11 -1.05 1.93 3.13; H12 -2.04 1.61 2.77; H13 -0.82 1.38 4.06; H14 -1.10 3.01 3.38; N15 -0.02 1.69 2.10; C16 1.29 2.13 2.62; H17 1.55 1.56 3.54; H18 2.08 1.97 1.87; H19 1.27 3.20 2.87; H20 -3.00 -0.10 1.48; Zr(s) -0.09 0.16 -1.55; Al(s) -0.53 2.57 0.20; Al(s) -2.56 0.60 0.04; Al(s) 2.52 -0.36 -0.36; Al(s) 0.45 -2.48 -0.09"}}, "notes": ["No barrier was sought between the gas and its adsorbed state."], "run_times": ["a search for a fragment's poses with the learned potential PET-MAD (104 atoms): 806 s on 16 vCPUs (AMD EPYC).", "a search for a step's saddles with the learned potential PET-MAD (104 atoms): 1,331 s on 16 vCPUs (AMD EPYC).", "rev-vdW-DF2 search for a saddle and its ends in our DFT code, with the learned potential PET-MAD choosing the steps (104 atoms): 552 s on 16 vCPUs (Intel Xeon).", "rev-vdW-DF2 relaxation of a slab in our DFT code (84 atoms): 34 s on 16 vCPUs (Intel Xeon).", "rev-vdW-DF2 single point on a slab in our DFT code, with a search for lower electronic states, 3 runs (84 to 104 atoms): 63 to 272 s each on 16 vCPUs (AMD EPYC, Intel Xeon).", "r²SCAN+rVV10 single point on a slab in our DFT code, with a search for lower electronic states, 2 runs (84 to 104 atoms): 99 to 127 s each on 16 vCPUs (AMD EPYC).", "optB88-vdW single point on a slab in our DFT code, with a search for lower electronic states, 2 runs (84 to 104 atoms): 41 to 56 s each on 16 vCPUs (AMD EPYC).", "RPBE single point on a slab in our DFT code, with a search for lower electronic states, 2 runs (84 to 104 atoms): 29 to 31 s each on 16 vCPUs (AMD EPYC).", "searches for saddles and their ends with a learned potential, and not DFT (104 atoms): 21 s on one shared H100.", "rev-vdW-DF2 force constants of an adsorbate by finite differences in our DFT code, 4 runs (104 atoms): 403 to 492 s each on 16 vCPUs (AMD EPYC, Intel Xeon)."]}